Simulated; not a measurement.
{"formula": "CdZnS2", "space_group": "Pmn2_1", "property": "electric field gradients and quadrupole couplings", "method": {"name": "r²SCAN", "program": "dft", "known_error": "In our tests on 74 crystals, 83 quadrupole couplings of various elements lay typically 10% from the measured ones, and within 25% four times in five, though small ones can be far off."}, "notes": ["The gradients are for atoms at rest. Vzz is the tensor's principal value of largest size. A coupling is the size of eQVzz/h, for the isotope's tabulated quadrupole moment Q (Stone, IAEA, INDC(NDS)-0833, 2021). A site's number counts its element's sites in the structure's order.", "The remaining notes are on the crystal's structure and ground state.", "The gap in r²SCAN is typically 20 to 30% too narrow, by our tests."], "values": {"sites": {"Cd": {"Vzz_1e21_V_per_m2": -2.55, "asymmetry": 0.02}, "Zn": {"Vzz_1e21_V_per_m2": -0.76, "asymmetry": 0.62, "Vzz_axis": "at 27° to its shortest bond (to S)", "isotope": "67Zn", "quadrupole_coupling_size_MHz": 2.25, "highest_NQR_line_MHz": 0.634}, "S1": {"Vzz_1e21_V_per_m2": 2.03, "asymmetry": 0.61, "isotope": "33S", "quadrupole_coupling_size_MHz": 3.4, "highest_NQR_line_MHz": 1.8}, "S2": {"Vzz_1e21_V_per_m2": -1.12, "asymmetry": 0.34, "isotope": "33S", "quadrupole_coupling_size_MHz": 1.87, "highest_NQR_line_MHz": 0.954}}}, "structure": {"cell": {"a": 3.956, "b": 6.984, "c": 6.455}, "sites": [["Cd", "2a", 0, 0.0945, 0], ["Zn", "2a", 0, 0.4223, 0.4976], ["S", "2a", 0, 0.1053, 0.608], ["S", "2a", 0, 0.4367, 0.1322]], "relaxed_in": "r²SCAN", "starting_structure": "a calculated one from the Alexandria database"}, "ground_state": {"method": "r²SCAN", "program": "dft", "energy_above_hull_meV_per_atom": 21, "magnetic_order": "none"}, "notes_on_the_results": {"notes": ["The remaining notes are on the crystal's structure and ground state.", "Another structure of this formula, one built by analogy in space group I-42d, lies 13 meV per atom below the crystal."]}, "run_times": {"this_property": ["r²SCAN single point with electric field gradients (8 atoms, 224 k-points): 16 s on 4 vCPUs (AMD EPYC)."]}}